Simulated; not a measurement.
{"formula": "Sc2IrAu", "space_group": "P4/mmm", "property": "Bader charges", "method": {"name": "r²SCAN, with Bader's analysis of the density", "program": "our DFT code", "known_error": "In our tests on over 100 crystals, our DFT code's and VASP's mean charges of an element differed by 0.01 e in the median, and by about 0.3 e at most, in perchlorates, where our DFT code's match a calculation with all the electrons."}, "notes": ["A Bader charge is not an oxidation state: in a salt it's usually smaller, and in an alloy it also counts how the atoms share the space.", "Our own script averages the atoms' charges, and gives any maximum of the density on a bond between two like atoms of a non-metal or metalloid to those atoms.", "Electrons between the atoms, as in an electride, count as an atom's unless the density has a maximum there.", "The values leave out spin–orbit coupling."], "structure": {"cell": {"a": 3.205, "c": 6.991}, "sites": [["Sc", "2g", 0, 0, 0.2353], ["Ir", "1c", 0.5, 0.5, 0], ["Au", "1d", 0.5, 0.5, 0.5]], "relaxed_in": "r²SCAN", "starting_structure": "a calculated one from the Alexandria database"}, "values": {"mean_charges_e": {"Sc": 1.65, "Ir": -1.85, "Au": -1.45}, "mean_basin_volumes_Å3": {"Sc": 10.2, "Ir": 25.5, "Au": 25.9}}, "ground_state": {"method": "r²SCAN", "program": "our DFT code", "energy_above_hull_meV_per_atom": 15, "magnetic_order": "none"}, "notes_on_the_results": {"notes": ["The remaining notes are on the crystal's structure and ground state.", "The crystal's relaxation began in space group Pmmm with 4 atoms in the primitive cell, and ended within 0.03 Å of the higher symmetry of space group P4/mmm."]}, "run_times": {"this_property": ["Our DFT code, r²SCAN single point with Bader charges (4 atoms, 2,940 k-points): 25 s on 4 vCPUs (AMD EPYC)."]}}